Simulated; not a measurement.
{"formula": "Sc3RuCu2", "space_group": "Cmmm", "property": "Mössbauer parameters", "of": {"nucleus": "99Ru"}, "method": {"name": "r²SCAN", "program": "dft", "known_error": "In our tests its isomer shifts missed 11 measured ones by 0.06 mm/s on average, of a range of 1.9."}, "notes": ["The parameters are for atoms at rest. Velocities are for the γ ray of 89.4 keV. The coupling is eQVzz, for the excited level's tabulated quadrupole moment Q of +231 mb (Stone, IAEA, INDC(NDS)-0833, 2021).", "The isomer shift is against Ru metal, from the density at the nucleus by a straight line that is fitted to the measured shifts of 11 sites. Four of those are complex ions, which we calculated in salts of our own choice. We haven't compared this nucleus's calculated couplings with measured ones."], "structure": {"cell": {"a": 4.559, "b": 13.65, "c": 6.463}, "sites": [["Sc", "4k", 0, 0, 0.245], ["Sc", "8n", 0, 0.3311, 0.243], ["Ru", "4i", 0, 0.1651, 0], ["Cu", "2b", 0.5, 0, 0], ["Cu", "2c", 0.5, 0, 0.5], ["Cu", "4j", 0, 0.166, 0.5]], "relaxed_in": "r²SCAN", "starting_structure": "a calculated one from the Alexandria database"}, "values": {"sites": {"Ru": {"isomer_shift_mm_per_s": 0.08, "quadrupole_coupling_mm_per_s": 0.14, "Vzz_1e21_V_per_m2": 1.75, "asymmetry": 0.26, "Vzz_axis": "along c"}}}, "ground_state": {"method": "r²SCAN", "program": "dft", "energy_above_hull_meV_per_atom": 12, "magnetic_order": "none"}, "notes_on_the_results": {"notes": ["By Löwdin's projections, Ru's d orbitals hold 7.64 electrons, and dxy + dx²−y² − (dxz + dyz)/2 − dz² is −0.04, with z along the axis of Vzz. These counts move charge from anions to cations, so they compare only between sites with like neighbours, and to about 0.03 electron. A positive imbalance makes Vzz more positive, but uneven p orbitals, which aren't counted, often outweigh it.", "The remaining notes are on the crystal's structure and ground state.", "The crystal lies 12 meV per atom above another structure of this formula, one from OQMD in space group P4/mmm."]}, "run_times": {"this_property": ["r²SCAN single point with electric field gradients (12 atoms, 960 k-points): 31 s on 16 vCPUs (Intel Xeon).", "r²SCAN single point with electric field gradients (12 atoms, 432 k-points): 1.7 min on 4 vCPUs (Intel Xeon).", "r²SCAN single point (12 atoms, 432 k-points): 66 s on 4 vCPUs (Intel Xeon).", "Together these used 19 vCPU-minutes."]}}